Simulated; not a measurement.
{"material": "amorphous Sn₅₄Zr₂₉Zn₁₀Ga₇ oxide", "family": "amorphous oxide semiconductors", "design": {"base": "Sn", "second": "Zr", "second_percent": 29, "third": "Zn", "third_percent": 10, "fourth": "Ga", "fourth_percent": 7}, "nominal_atomic_percent": {"Ga": 2.44, "O": 65.1, "Sn": 18.85, "Zn": 3.49, "Zr": 10.12}, "method": "One cell of this glass, which learned potentials quenched from the melt and DFT then relaxed. One cell's values scatter about the glass's. Springs kept the hot anions from pairing. So fast a quench leaves more disorder than a real glass has, and the composition may really crystallise or unmix. VASP then calculated the cells in r²SCAN+rVV10 at one k-point, without spin. A cell counts as relaxed if no force is over 0.15 eV/Å. A learned potential proposes how the ions follow a strain or a field, and directions in which it slides are pinned. That can leave one cell's modulus a fifth too high. The moduli are Voigt's averages, an upper bound. Neighbours are counted within 1.32 times the cation's usual distance to its three nearest anions, and their means are over the cations. The mean bond length averages each kind of bond's median. The formation energy is from the elements' crystals and molecules, whose runs had their own cutoff and k-meshes, with no correction. The electrons' responses are plain r²SCAN's. The spectrum is of independent electrons on a finer mesh, with the empty bands raised by HSE06's shift. Tauc's line is fitted where α is 30,000 to 200,000 per cm, and no gap is given where it ends well below the cells' lowest transitions. The index is at 633 nm, from ε∞ in a finite field, with that spectrum's dispersion.", "check_against_measurements": {"summary": "Against measurements on dense films and bulk glasses of oxides and oxynitrides, this method's mean error, and its root-mean-square error in a change, were: density 1% low and 5% (45 cases); Young's modulus 18% low and 21% (29 cases); index 1% high and 3% (34 cases); dielectric constant κ 3% low and 37% (76 cases); Tauc gap 13% low and 23% (31 cases, and 1 with no value). Over amorphous materials of all sorts, they were 1% high and 2% for 50 bond lengths, and 1% high and 13% for 53 coordination numbers. No formation energy or thermal conductivity was compared.", "properties": {"density": {"bar": "met", "least_change_taken_as_resolved": "12%"}, "Young's modulus": {"bar": "missed, with an error in a change of 21% (23% among films), against a bar of 11% and 64% for predicting no change", "least_change_taken_as_resolved": "26%"}, "refractive index": {"bar": "missed, with an error in a change of 4.1% among films, against a bar of 3.5% and 19% for predicting no change", "least_change_taken_as_resolved": "7%"}, "dielectric constant κ": {"bar": "missed, with an error in a change of 37% (45% among films), against a bar of 15% and 90% for predicting no change", "least_change_taken_as_resolved": "57%"}, "mean bond length": {"bar": "missed, with an error in a change of 2.7% among films, against a bar of 2% and 22% for predicting no change", "least_change_taken_as_resolved": "4%"}, "mean coordination number": {"bar": "missed, with an error in a change of 13% (15% among films), against a bar of 10% and 69% for predicting no change", "least_change_taken_as_resolved": "17%"}}}, "atoms_in_the_cell": {"Ga": 2, "O": 66, "Sn": 19, "Zn": 3, "Zr": 11}, "density_g_per_cm3": 6.18, "youngs_modulus_gpa": 138.584, "mean_coordination": 5.886, "mean_bond_length_angstrom": 2.075, "formation_energy_ev_per_atom": -2.384, "bulk_modulus_gpa": 134.145, "shear_modulus_gpa": 52.185, "failures": [], "structure_from_the_learned_potential": {"cubic_cell_side_angstrom": 10.771, "positions_angstrom": {"Ga": [[3.718, 8.902, 8.247], [7.462, 9.497, 2.341]], "O": [[9.642, 1.708, 1.186], [2.934, 7.539, 4.127], [8.65, 7.505, 4.545], [3.423, 4.547, 8.902], [9.007, 10.111, 3.185], [6.676, 3.824, 9.044], [9.094, 1.906, 9.085], [10.573, 3.734, 5.466], [3.994, 10.395, 7.092], [5.875, 8.363, 5.188], [0.411, 5.389, 2.041], [1.355, 5.515, 10.508], [7.102, 2.149, 0.765], [1.018, 2.64, 2.951], [6.119, 10.765, 2.295], [1.744, 8.365, 1.468], [10.64, 7.978, 10.062], [1.357, 2.555, 0.054], [5.683, 8.622, 0.362], [9.952, 8.259, 6.865], [3.285, 7.947, 9.856], [9.346, 5.582, 8.751], [0.368, 6.214, 5.139], [8.024, 2.45, 6.334], [6.587, 0.193, 10.025], [9.36, 4.229, 0.256], [2.413, 4.779, 6.099], [4.558, 2.784, 7.25], [7.795, 7.087, 10.278], [3.603, 10.567, 0.155], [8.095, 10.185, 6.036], [1.647, 8.968, 5.8], [8.628, 9.962, 8.83], [5.807, 0.529, 4.993], [0.949, 10.635, 2.119], [8.763, 4.946, 3.25], [3.499, 7.242, 7.406], [4.277, 2.694, 4.498], [6.654, 3.449, 4.322], [4.487, 2.096, 10.03], [0.19, 0.069, 4.759], [4.525, 2.101, 2.094], [5.52, 5.989, 10.014], [6.482, 4.689, 1.598], [8.424, 5.239, 6.108], [3.836, 4.331, 0.991], [1.915, 2.15, 6.011], [1.044, 6.605, 7.766], [6.47, 0.864, 7.457], [9.568, 7.296, 1.571], [6.862, 7.786, 2.615], [6.705, 6.812, 7.336], [5.693, 9.007, 8.284], [2.804, 0.192, 4.598], [8.89, 2.293, 3.451], [4.364, 6.886, 1.821], [2.371, 1.447, 8.391], [0.124, 10.501, 10.311], [0.65, 3.855, 8.114], [3.825, 9.613, 2.723], [8.412, 9.675, 0.663], [1.873, 9.721, 8.432], [10.599, 0.239, 7.356], [2.805, 4.529, 3.267], [0.108, 8.372, 3.526], [5.549, 5.802, 4.284]], "Sn": [[7.027, 6.648, 5.397], [2.569, 3.307, 7.547], [7.071, 8.987, 9.747], [8.649, 3.67, 4.862], [1.674, 3.542, 4.621], [2.522, 6.309, 9.06], [5.923, 2.368, 5.879], [10.088, 6.474, 3.398], [5.005, 4.039, 10.142], [10.403, 1.07, 3.017], [7.306, 5.668, 8.776], [8.619, 0.849, 7.41], [8.495, 0.801, 10.619], [9.646, 9.238, 5.079], [5.393, 0.968, 0.663], [3.682, 8.6, 0.947], [10.615, 9.234, 8.481], [6.233, 6.699, 1.039], [6.042, 9.876, 6.444]], "Zn": [[4.84, 7.608, 3.631], [4.72, 1.136, 8.351], [10.503, 3.149, 9.68]], "Zr": [[10.166, 6.115, 0.022], [1.816, 0.156, 6.516], [10.646, 9.066, 1.196], [1.893, 0.708, 10.194], [4.45, 0.7, 3.556], [10.435, 5.316, 6.989], [4.859, 4.156, 3.107], [2.191, 6.964, 5.84], [1.842, 4.119, 1.396], [1.95, 9.336, 3.669], [8.296, 3.451, 1.745]]}}, "structure_relaxed_by_dft": {"cubic_cell_side_angstrom": 10.771, "positions_angstrom": {"Ga": [[3.714, 8.896, 8.25], [7.461, 9.491, 2.339]], "O": [[9.637, 1.719, 1.186], [2.931, 7.533, 4.114], [8.648, 7.507, 4.543], [3.424, 4.543, 8.907], [9.024, 10.107, 3.164], [6.683, 3.826, 9.036], [9.088, 1.902, 9.081], [10.575, 3.736, 5.457], [3.997, 10.393, 7.09], [5.879, 8.363, 5.191], [0.41, 5.391, 2.042], [1.355, 5.511, 10.503], [7.097, 2.155, 0.765], [1.027, 2.638, 2.947], [6.123, 0.001, 2.3], [1.737, 8.371, 1.468], [10.637, 7.987, 10.066], [1.355, 2.563, 0.05], [5.685, 8.615, 0.364], [9.953, 8.254, 6.855], [3.273, 7.942, 9.864], [9.346, 5.596, 8.745], [0.37, 6.217, 5.139], [8.022, 2.441, 6.326], [6.59, 0.186, 10.035], [9.349, 4.24, 0.247], [2.406, 4.78, 6.11], [4.563, 2.798, 7.252], [7.804, 7.081, 10.285], [3.608, 10.568, 0.152], [8.091, 10.183, 6.026], [1.656, 8.963, 5.8], [8.628, 9.949, 8.818], [5.796, 0.53, 5.01], [0.958, 10.648, 2.118], [8.758, 4.949, 3.255], [3.506, 7.226, 7.409], [4.274, 2.7, 4.505], [6.651, 3.435, 4.307], [4.488, 2.098, 10.032], [0.194, 0.067, 4.759], [4.514, 2.096, 2.098], [5.519, 5.99, 10.009], [6.484, 4.688, 1.595], [8.424, 5.234, 6.105], [3.845, 4.326, 0.996], [1.917, 2.148, 6.01], [1.039, 6.619, 7.771], [6.474, 0.859, 7.472], [9.567, 7.301, 1.573], [6.86, 7.775, 2.62], [6.704, 6.807, 7.327], [5.698, 8.995, 8.29], [2.806, 0.192, 4.601], [8.894, 2.294, 3.447], [4.358, 6.886, 1.819], [2.38, 1.448, 8.395], [0.118, 10.51, 10.318], [0.647, 3.861, 8.118], [3.828, 9.609, 2.723], [8.414, 9.671, 0.654], [1.874, 9.726, 8.436], [10.595, 0.241, 7.355], [2.802, 4.524, 3.271], [0.109, 8.372, 3.531], [5.547, 5.793, 4.285]], "Sn": [[7.029, 6.643, 5.385], [2.569, 3.305, 7.553], [7.075, 8.984, 9.752], [8.648, 3.663, 4.862], [1.678, 3.542, 4.624], [2.521, 6.304, 9.059], [5.919, 2.373, 5.878], [10.089, 6.473, 3.399], [5.008, 4.039, 10.139], [10.408, 1.076, 3.02], [7.308, 5.673, 8.776], [8.615, 0.841, 7.41], [8.494, 0.804, 10.622], [9.642, 9.236, 5.076], [5.391, 0.97, 0.665], [3.677, 8.599, 0.947], [10.62, 9.223, 8.472], [6.227, 6.694, 1.043], [6.041, 9.873, 6.454]], "Zn": [[4.839, 7.62, 3.632], [4.717, 1.14, 8.354], [10.493, 3.153, 9.681]], "Zr": [[10.162, 6.127, 0.009], [1.814, 0.157, 6.512], [10.636, 9.077, 1.204], [1.893, 0.711, 10.204], [4.449, 0.699, 3.563], [10.438, 5.316, 6.99], [4.859, 4.152, 3.104], [2.199, 6.962, 5.835], [1.845, 4.12, 1.396], [1.949, 9.336, 3.668], [8.293, 3.46, 1.742]]}}, "run_times": ["melt and quench on the learned potential PET-MAD-S 1.6 (with VASP's single points, to correct its pressure), 6 runs (98 to 101 atoms): 2,233 to 5,938 s each on 16 vCPUs (AMD EPYC, Intel Xeon).", "r²SCAN+rVV10 relaxation in VASP, 6 runs (98 to 101 atoms): 676 to 4,935 s each on 16 vCPUs (AMD EPYC, Intel Xeon).", "r²SCAN response to a field in VASP, 4 runs (98 to 100 atoms): 1,767 to 2,994 s each on 16 vCPUs (AMD EPYC, Intel Xeon).", "r²SCAN+rVV10 force constants in VASP, 4 runs (98 to 100 atoms): 1,335 to 2,297 s each on 16 vCPUs (AMD EPYC, Intel Xeon).", "r²SCAN+rVV10 elastic constants in VASP, 6 runs (98 to 101 atoms): 2,345 to 6,562 s each on 16 vCPUs (AMD EPYC, Intel Xeon).", "HSE06 levels in VASP, 4 runs (98 to 100 atoms): 290 to 382 s each on 16 vCPUs (AMD EPYC, Intel Xeon).", "r²SCAN optical spectrum in VASP, 4 runs (98 to 100 atoms): 1,116 to 2,554 s each on 16 vCPUs (AMD EPYC, Intel Xeon)."]}